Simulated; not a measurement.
{"conductor": "Al3Sc (L12)", "grain_boundary": "asymmetric 48.9° boundary (1 -4 0)/(-10 -2 7) (Σ51)", "series": ["Asymmetric high-angle grain boundaries in Al3Sc (L12)", "The asymmetric 48.9° boundary (1 -4 0)/(-10 -2 7) (Σ51) in cubic conductors"], "method_of_the_energies": "Plane-wave PAW DFT in our DFT code, at 0 K, without vibrations or spin–orbit coupling. The periodic cell has 384 atoms, and two boundaries about 16 Å apart, which an inversion makes alike. r²SCAN relaxed its atoms (to 0.015 eV/Å, on a coarser mesh, and without the program's test for saddles) and its third vector. The energies are single points on a mesh of 12 k-points in the whole zone, in a single layer along the normal, with a Gaussian smearing of 0.15 eV extrapolated to none, and with the search for lower electronic states on. Those in PBEsol and RPBE are on r²SCAN's structures, scaled evenly to each method's own bulk volume. The plane waves fade out smoothly around 450 eV in r²SCAN, 450 eV in PBEsol and 450 eV in RPBE. The boundary's energy is the excess over the perfect crystal, on the same k-points in the plane, so that much of their error cancels.", "method_of_the_resistance": "Landauer transmission at zero bias between two semi-infinite perfect crystals, from plane-wave PAW DFT in our DFT code, in r²SCAN, PBEsol and LAK (the meta-GGA of Lebeda, Aschebrock and Kümmel), all on one structure. The junction's potential comes from a slab of 558 atoms, with about 15 Å or more of each crystal, k-points that span 38 Å or more, a Gaussian smearing of 0.1 eV and no search for lower electronic states. Each crystal's potential comes from a bulk run of its own. The plane waves fade out smoothly around 330 eV in r²SCAN, 300 eV in PBEsol and 570 eV in LAK. The conductance per area, G, is averaged over the electrons' energies at 300 K, with the atoms at rest, and is summed over 26 inequivalent k-points in r²SCAN, on a fixed mesh of 8×6. With G₁ and G₂ the perfect crystals' ballistic conductances, the specific resistance is 1/G − (1/G₁ + 1/G₂)/2, a formula that takes the arriving electrons' directions to be randomised. 1 fΩ m² is 10⁻¹⁵ Ω m². The junction is one boundary of the periodic cell, cut midway to the next on each side, and not relaxed again. The program's second, refined self-consistent run was left out.", "structure_found_by": "Learned potentials only proposed the structures. 4 independent searches, and one more from their best, made 8,649 trials on the learned NEP89 and PET-MAD-XS, many with annealing, that varied the grains' slide and the boundary's number of atoms, and exchanged unlike atoms, at the crystal's own composition. The learned PET-MAD ranked the best, and another learned potential annealed the lowest again. r²SCAN relaxed 22 candidates, and this is the lowest that ended soundly, as the relaxation's mesh ranked them. No larger repeat was tried, and the search kept the boundary to a layer about 10 Å thick.", "tests": "These tests began from our usual meshes, which have a single layer of k-points along the normal. We tested one randomly drawn high-angle boundary in each of nine conductors, in r²SCAN. Grains about 1.7 times as thick changed the energy by at most 3%. Outside MoSi2, they changed the resistance by 4% in Cu and by under 2% in the rest. In six, 18 Å of each crystal in place of 11, and a finer sum over k-points, each changed the resistance by under 1%. MoSi2's changed by 7% with a longer slab and by 2% with a finer sum. Searches twice as long, from other seeds, changed the energy by at most 1.9% for eight boundaries in elemental metals and eight in compounds, but two of their resistances by 5 and 9%. For one boundary each in CoAl, RhAl, IrAl, NiSi and NiSi2, 22 Å of each crystal in place of 15 changed the resistance by at most 0.4%, though a crystal's potential had strayed by up to 0.5 eV. On 15 ordered grain boundaries in 11 conductors, 25 Å of each crystal in the slab changed the resistance by at most 0.5%. As a second code, SIESTA with TBtrans repeated 21 of our smaller general boundaries and faults in PBEsol, on the same structures and by the same formula. Of those, 9 had guests, and all were drawn at random. Our DFT code's whole resistance differed from SIESTA's by a median 0.9%, and by at most 19%.", "lab_check": "We found no usable measurement of the resistance of a boundary or fault in such a compound. On elemental metals' clean boundaries this method missed its lab check, as in earlier studies, since real polycrystals resisted up to several times as much. These energies haven't been compared with measurements.", "geometry": {"chosen": "At random, from the boundaries with unlike planes on the two sides that fit a small periodic cell, are turned by over 15° and lie over 10° from a symmetric one, leaving out those near Σ3 to Σ11. It stands for a general boundary, but isn't a draw from a real film's.", "lower grain": {"plane": "(1 -4 0)", "along_x": "[0 0 -1]"}, "upper grain": {"plane": "(-10 -2 7)", "along_x": "[-1 -2 -2]"}, "disorientation_deg": 48.9, "that_smallest_equivalent_rotation's_axis_from_the_boundary's_normal_deg": 46, "sigma": 51, "largest_strain_of_either_grain_in_the_plane_percent": 0.0, "r²SCAN_lattice_constants_A": [4.087, 4.087, 4.087]}, "energy_J_m2": {"r²SCAN": 1.14, "PBEsol": 1.12, "RPBE": 0.95}, "resistance": {"r²SCAN": {"specific_resistance_fOhm_m2": 2.01, "conductance_per_fOhm_m2": 0.2661, "perfect_crystal's_ballistic_conductance_per_fOhm_m2": {"lower grain": 0.579, "upper grain": 0.567}, "percent_of_channels_reflected": {"lower grain": 54.1, "upper grain": 53.0}, "percent_that_must_reflect_for_want_of_a_channel_at_the_same_wavevector_of_this_cell": {"lower grain": 7.0, "upper grain": 5.0}, "change_in_the_resistance_on_every_other_k_point_percent": 1.6}, "PBEsol": {"specific_resistance_fOhm_m2": 1.99, "conductance_per_fOhm_m2": 0.2685, "perfect_crystal's_ballistic_conductance_per_fOhm_m2": {"lower grain": 0.582, "upper grain": 0.57}, "percent_of_channels_reflected": {"lower grain": 53.9, "upper grain": 52.9}, "percent_that_must_reflect_for_want_of_a_channel_at_the_same_wavevector_of_this_cell": {"lower grain": 7.0, "upper grain": 5.0}, "change_in_the_resistance_on_every_other_k_point_percent": 1.6}, "LAK": {"specific_resistance_fOhm_m2": 2.04, "conductance_per_fOhm_m2": 0.2642, "perfect_crystal's_ballistic_conductance_per_fOhm_m2": {"lower grain": 0.578, "upper grain": 0.565}, "percent_of_channels_reflected": {"lower grain": 54.3, "upper grain": 53.3}, "percent_that_must_reflect_for_want_of_a_channel_at_the_same_wavevector_of_this_cell": {"lower grain": 7.0, "upper grain": 5.0}, "change_in_the_resistance_on_every_other_k_point_percent": 1.7}}, "its_range_across_methods_as_percent_of_their_mean": 2.4, "resistivity_that_one_such_boundary_across_a_line_every_10_nm_would_add_uOhm_cm": {"r²SCAN": 20.1, "PBEsol": 19.9, "LAK": 20.4}, "resistance_over_that_of_a_wall_that_scatters_every_electron_at_random": {"r²SCAN": 1.2, "PBEsol": 1.1, "LAK": 1.2}, "copper_by_the_same_methods": {"of": "the same boundary", "specific_resistance_fOhm_m2": {"r²SCAN": 0.196, "PBEsol": 0.195, "LAK": 0.204}, "this_one's_over_that": {"r²SCAN": 10, "PBEsol": 10, "LAK": 10}}, "another_form_of_this_boundary": {"about": "In r²SCAN, the highest form on which one of the searches ended, as the relaxation's mesh ranked them.", "energy_J_m2": 1.19, "specific_resistance_fOhm_m2": 1.86}, "the_boundary": {"about": "In r²SCAN, against the perfect crystal with as many atoms. An atom is disturbed if its dozen or so nearest neighbours lie, as a root mean square, over 0.29 Å from their places on either side, where one of the wrong element counts as missing.", "repeat's_area_A2": 206.6, "excess_volume_A3_per_A2": 0.58, "disturbed_atoms_per_nm2": 33.9, "thickness_of_their_layer_A": 8.3, "change_in_pairs_within_3.49_A_per_nm2": {"Al–Al": -10.6, "Al–Sc": -10.2, "Sc–Sc": 2.4}, "shortest_distances_A": {"Al–Al": {"here": 2.44, "in_the_bulk": 2.89}, "Al–Sc": {"here": 2.66, "in_the_bulk": 2.89}, "Sc–Sc": {"here": 3.24, "in_the_bulk": 4.09}}, "roomiest_hole's_distance_to_its_atoms_A": {"here": 2.42, "in_the_bulk": 2.04}}, "structure": {"repeat_in_the_plane_A": [[12.2598, 0.0, 0.0], [0.0, 16.8495, 0.0]], "lower_crystal": {"fills_the_heights_below_A": -0.248, "vectors_A": [[-4.0866, 0.0, 0.0], [0.0, -16.8495, 0.0], [0.0, 3.9646, 0.9911]], "atoms_A": [["Sc", 2.043, 5.947, 1.487], ["Al", 0.0, 6.442, -0.496], ["Al", 0.0, 7.929, 1.982], ["Al", 2.043, 8.425, 0.0]]}, "atoms_between_A": [["Al", 8.183, 0.002, -0.009], ["Al", 10.209, 8.421, -0.004], ["Al", 6.13, 8.425, 0.0], ["Al", 0.0, 0.0, 0.0], ["Al", 2.051, 8.429, 0.004], ["Al", 4.077, -0.002, 0.009], ["Al", 8.172, 10.399, 0.474], ["Al", 4.09, 10.405, 0.479], ["Al", -0.002, 10.407, 0.49], ["Sc", 10.23, 1.994, 0.515], ["Sc", 6.125, 1.997, 0.525], ["Sc", 2.035, 1.993, 0.526], ["Al", 6.126, 12.371, 0.955], ["Al", 10.222, 12.377, 0.959], ["Al", 2.045, 12.377, 0.97], ["Al", 8.176, 3.974, 1.029], ["Al", 4.08, 3.981, 1.032], ["Al", 0.002, 3.976, 1.032], ["Al", 8.181, 14.371, 1.446], ["Al", 4.081, 14.361, 1.454], ["Al", -0.001, 14.361, 1.462], ["Sc", 10.217, 5.954, 1.52], ["Sc", 2.04, 5.956, 1.528], ["Sc", 6.13, 5.956, 1.531], ["Al", 6.134, 16.343, 1.939], ["Al", 10.226, 16.353, 1.963], ["Al", 2.038, 16.348, 1.981], ["Al", -0.006, 7.926, 1.996], ["Al", 4.091, 7.931, 2.021], ["Al", 8.173, 7.92, 2.021], ["Al", 8.19, 1.489, 2.466], ["Sc", 10.191, 9.91, 2.471], ["Sc", 6.139, 9.903, 2.483], ["Al", 4.062, 1.501, 2.489], ["Sc", 2.054, 9.916, 2.498], ["Al", 0.016, 1.485, 2.505], ["Al", 8.164, 11.905, 2.947], ["Al", 4.11, 11.909, 2.961], ["Al", -0.012, 11.888, 3.01], ["Al", 10.234, 3.474, 3.015], ["Al", 6.115, 3.487, 3.016], ["Al", 2.045, 3.47, 3.036], ["Sc", 6.142, 13.883, 3.382], ["Sc", 10.216, 13.895, 3.405], ["Sc", 2.036, 13.884, 3.434], ["Al", -0.014, 5.468, 3.529], ["Al", 8.176, 5.44, 3.536], ["Al", 4.088, 5.458, 3.556], ["Al", 4.09, 15.84, 3.947], ["Al", 8.173, 15.843, 3.965], ["Al", 0.007, 15.862, 3.998], ["Al", 2.045, 7.451, 4.009], ["Al", 6.141, 7.422, 4.038], ["Al", 10.187, 7.435, 4.049], ["Sc", 6.097, 0.978, 4.341], ["Al", 12.201, 9.366, 4.431], ["Sc", 10.238, 0.972, 4.436], ["Sc", 2.068, 0.965, 4.472], ["Al", 4.125, 9.446, 4.485], ["Al", 8.175, 9.415, 4.515], ["Al", 2.137, 11.483, 4.929], ["Al", 10.079, 11.458, 4.951], ["Al", 8.199, 2.921, 4.972], ["Al", 6.163, 11.47, 4.982], ["Al", -0.005, 2.937, 5.04], ["Al", 4.062, 2.938, 5.189], ["Al", 8.131, 13.423, 5.47], ["Al", 12.209, 13.506, 5.479], ["Sc", 2.03, 4.97, 5.494], ["Al", 4.152, 13.451, 5.509], ["Sc", 10.214, 4.902, 5.536], ["Sc", 6.128, 4.927, 5.538], ["Al", 6.105, 15.361, 5.886], ["Al", 2.111, 15.263, 5.98], ["Al", 12.219, 6.997, 5.984], ["Al", 10.186, 15.378, 6.014], ["Al", 8.188, 6.886, 6.061], ["Al", 4.055, 6.95, 6.184], ["Al", 8.168, 0.433, 6.357], ["Sc", 2.024, 9.112, 6.373], ["Al", 12.187, 11.049, 6.461], ["Sc", 6.16, 8.941, 6.481], ["Al", 4.22, 0.353, 6.515], ["Al", 0.047, 0.458, 6.546], ["Sc", 10.193, 8.989, 6.653], ["Al", 6.258, 2.257, 6.777], ["Al", 8.084, 11.03, 6.912], ["Al", 4.346, 11.212, 6.94], ["Al", 1.984, 2.379, 7.093], ["Al", 10.2, 2.2, 7.147], ["Al", -0.01, 4.52, 7.447], ["Sc", 1.902, 12.649, 7.533], ["Sc", 10.152, 12.916, 7.569], ["Al", 8.152, 4.103, 7.602], ["Al", 7.901, 14.973, 7.815], ["Al", 1.865, 6.712, 7.884], ["Al", 0.002, 15.001, 7.988], ["Al", 6.039, 6.427, 8.058], ["Al", 10.397, 6.401, 8.192], ["Sc", 3.682, 4.54, 8.284], ["Al", 2.371, 16.514, 8.31], ["Sc", 4.796, 14.54, 8.431], ["Al", 8.087, 8.158, 8.486], ["Al", 4.138, 9.097, 8.504], ["Al", 7.068, 12.554, 8.942], ["Al", 11.878, 10.857, 8.95], ["Al", 5.632, 2.612, 9.111], ["Sc", 7.855, 0.815, 9.214], ["Al", 1.569, 8.964, 9.311], ["Sc", 12.138, 0.951, 9.457], ["Al", 9.906, 15.458, 9.571], ["Al", 1.018, 3.664, 9.581], ["Al", 2.982, 1.975, 9.643], ["Sc", 9.037, 10.548, 9.645], ["Al", 8.185, 5.754, 9.697], ["Sc", 10.357, 3.738, 9.704], ["Al", 4.225, 11.932, 9.706], ["Al", 2.281, 14.107, 9.729], ["Al", 11.068, 8.479, 9.942], ["Al", 3.673, 6.934, 9.967], ["Al", 5.039, 0.104, 10.098], ["Al", 6.283, 9.886, 10.162], ["Sc", 11.862, 13.473, 10.36], ["Al", 5.645, 5.104, 10.438], ["Al", 7.049, 15.033, 10.463], ["Sc", 0.83, 6.426, 10.615], ["Al", 1.64, 11.465, 10.693], ["Al", 7.714, 3.182, 10.84], ["Al", 9.089, 13.07, 10.921], ["Al", 8.328, 8.096, 11.101], ["Sc", 2.323, 16.476, 11.119], ["Al", 2.976, 4.563, 11.191], ["Al", 9.782, 1.204, 11.246], ["Sc", 3.653, 9.505, 11.347], ["Al", 4.381, 14.492, 11.413], ["Al", 10.358, 6.096, 11.423], ["Al", 11.118, 11.003, 11.617], ["Sc", 4.977, 2.572, 11.727], ["Sc", 6.368, 12.468, 11.807], ["Al", 5.681, 7.553, 11.814], ["Al", 11.845, 15.97, 11.82], ["Al", 0.096, 4.091, 12.01], ["Al", 0.898, 8.998, 12.05], ["Al", 7.079, 0.615, 12.063], ["Al", 1.59, 13.988, 12.344], ["Al", 2.219, 2.123, 12.414], ["Al", 8.401, 10.55, 12.44], ["Sc", 7.689, 5.58, 12.44], ["Sc", 9.096, 15.473, 12.545], ["Al", 2.924, 7.032, 12.644], ["Al", 3.649, 12.006, 12.724], ["Al", 9.749, 3.598, 12.763], ["Sc", 10.454, 8.555, 12.941], ["Al", 4.364, 0.091, 12.966], ["Al", 11.121, 13.49, 13.102], ["Al", 4.973, 5.082, 13.191], ["Al", 5.685, 10.022, 13.258], ["Sc", 11.8, 1.592, 13.266], ["Al", 6.383, 14.968, 13.377], ["Al", 0.21, 6.555, 13.438], ["Sc", 0.914, 11.49, 13.589], ["Al", 7.041, 3.083, 13.64], ["Al", 1.59, 16.47, 13.825], ["Al", 7.71, 8.065, 13.832], ["Al", 8.395, 13.008, 13.876], ["Sc", 2.246, 4.565, 13.971], ["Al", 9.089, 1.11, 14.062], ["Al", 2.946, 9.525, 14.119], ["Sc", 3.646, 14.473, 14.256], ["Al", 9.768, 6.075, 14.291], ["Al", 10.439, 11.019, 14.44], ["Al", 4.296, 2.58, 14.48], ["Al", 11.127, 15.97, 14.583], ["Sc", 4.979, 7.561, 14.666], ["Al", 5.684, 12.498, 14.737], ["Al", 11.788, 4.072, 14.793], ["Sc", 6.376, 0.604, 14.919], ["Al", 0.227, 9.035, 14.94], ["Al", 0.911, 13.976, 15.121], ["Al", 7.016, 5.574, 15.162], ["Sc", 7.71, 10.529, 15.268], ["Al", 1.578, 2.087, 15.278], ["Al", 8.409, 15.468, 15.389], ["Al", 2.257, 7.052, 15.46], ["Sc", 9.076, 3.594, 15.599], ["Al", 2.959, 11.999, 15.6], ["Al", 3.638, 0.096, 15.77], ["Al", 9.757, 8.555, 15.782], ["Sc", 10.433, 13.492, 15.924], ["Al", 4.293, 5.072, 15.974], ["Al", 11.115, 1.589, 16.081], ["Al", 4.993, 10.032, 16.124], ["Al", 5.683, 14.958, 16.227], ["Sc", 11.796, 6.557, 16.261], ["Al", 0.222, 11.51, 16.436], ["Al", 6.352, 3.085, 16.436]], "upper_crystal": {"fills_the_heights_above_A": 16.518, "vectors_A": [[12.2598, 0.0, 0.0], [0.0, 16.8495, 0.0], [1.3622, -6.938, 0.3304]], "atoms_A": [["Sc", 2.266, 9.528, 16.931], ["Al", -0.459, 9.032, 17.757], ["Al", 0.222, 11.51, 16.436], ["Al", 0.222, 9.032, 14.949]]}}, "run_times": ["r²SCAN relaxation of the bulk, in our DFT code (4 atoms): 6 s on 16 vCPUs (AMD EPYC).", "search for the boundary's low forms, on the learned potentials NEP89, PET-MAD-XS and PET-MAD, 5 runs: 9,187 to 9,297 s each on 32 vCPUs (AMD EPYC).", "anneals by molecular dynamics, and relaxations with a learned potential, and not DFT, 3 runs (372 to 388 atoms): 665 to 765 s each on one shared H100.", "r²SCAN relaxation of a form of the boundary, in our DFT code, 22 runs (368 to 388 atoms): 12 to 31 s each on one H200.", "r²SCAN single points of the grains' perfect crystals, in our DFT code, 2 runs (4 atoms): 7 to 14 s each on one H200.", "r²SCAN single point of the bicrystal, in our DFT code, 2 runs (368 to 384 atoms): 58 to 64 s each on one H200.", "PBEsol relaxation of the bulk, in our DFT code (4 atoms): 6 s on 16 vCPUs (AMD EPYC).", "PBEsol single point of the bicrystal, in our DFT code (384 atoms): 30 s on one H200.", "PBEsol single points of the grains' perfect crystals, in our DFT code (4 atoms): 11 s on one H200.", "RPBE relaxation of the bulk, in our DFT code (4 atoms): 6 s on 16 vCPUs (AMD EPYC).", "RPBE single point of the bicrystal, in our DFT code (384 atoms): 32 s on one H200.", "RPBE single points of the grains' perfect crystals, in our DFT code (4 atoms): 12 s on one H200.", "r²SCAN transmission in our DFT code, 2 runs (550 to 558 atoms): 232 to 241 s each on one H200.", "PBEsol transmission in our DFT code (558 atoms): 232 s on one H200.", "LAK transmission in our DFT code (558 atoms): 929 s on one H200."]}